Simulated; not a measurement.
{"formula": "FeV(PO4)2F2", "space_group": "P-1", "property": "infrared spectrum", "method": {"name": "r²SCAN+U (U = 2.5 eV on Fe and 1 eV on V), from the harmonic vibrations at Γ and the Born charges, with those charges from Berry phases, and with the electronic permittivity in HSE06", "program": "dft", "known_error": "In our tests of r²SCAN on 200 measured infrared and Raman lines of 41 crystals, half of the frequencies were within 1.6% and nine in ten within 7%, soft ones worst, but no intensity was compared with a measurement; none of those tests was on a magnet."}, "notes": ["In our tests HSE06's electronic permittivity was 5% below the measured one in MnO, and 7 to 25% below PBEsol+U's in four oxides.", "By symmetry, the optical modes are 18Ag, seen in Raman spectra alone; and 21Au, seen in infrared spectra alone.", "Only a few kinds of bond are examined in naming a mode's motion, so it may also stretch others.", "The lines are at their harmonic, transverse frequencies. Stability away from Γ wasn't calculated. Intensities are areas, averaged over directions and for a mole of the formula as it's written. A relative one has the largest as 100, and is null where symmetry forbids the line. Only the main shares of the kinetic energy are given.", "The remaining notes are on the crystal's structure and ground state.", "In our tests on oxides, the gap in r²SCAN with a U missed measured ones by 0.5 eV on average, and was about as often too wide as too narrow.", "r²SCAN+U can choose the wrong magnetic order, or give one to a crystal that really has none."], "values": {"infrared_active_lines": 21, "strongest_line_cm-1": 818, "its_intensity_km_per_mol": 4640, "total_intensity_km_per_mol": 21811, "highest_polar_longitudinal_frequency_cm-1": 1251, "lines": [{"frequency_cm-1": 109, "symmetry": "Ag", "relative_intensity": null, "raman_active": true, "kinetic_energy": "O 65%, F 24%"}, {"frequency_cm-1": 119, "symmetry": "Au", "relative_intensity": 3, "raman_active": false, "kinetic_energy": "Fe 47%, O 23%, V 21%"}, {"frequency_cm-1": 136, "symmetry": "Ag", "relative_intensity": null, "raman_active": true, "kinetic_energy": "O 66%, F 18%, P 16%", "motion": "shifts PO₄ groups"}, {"frequency_cm-1": 163, "symmetry": "Au", "relative_intensity": 4, "raman_active": false, "kinetic_energy": "O 50%, Fe 29%"}, {"frequency_cm-1": 174, "symmetry": "Ag", "relative_intensity": null, "raman_active": true, "kinetic_energy": "O 96%", "motion": "turns PO₄ groups"}, {"frequency_cm-1": 191, "symmetry": "Au", "relative_intensity": 6, "raman_active": false, "kinetic_energy": "O 68%, Fe 16%", "motion": "turns PO₄ groups"}, {"frequency_cm-1": 197, "symmetry": "Ag", "relative_intensity": null, "raman_active": true, "kinetic_energy": "O 62%, F 26%"}, {"frequency_cm-1": 203, "symmetry": "Au", "relative_intensity": 7, "raman_active": false, "kinetic_energy": "F 46%, O 44%"}, {"frequency_cm-1": 232, "symmetry": "Au", "relative_intensity": 24, "raman_active": false, "kinetic_energy": "Fe 34%, O 31%, F 18%"}, {"frequency_cm-1": 260, "symmetry": "Au", "relative_intensity": 6, "raman_active": false, "kinetic_energy": "F 45%, O 30%"}, {"frequency_cm-1": 266, "symmetry": "Au", "relative_intensity": 41, "raman_active": false, "kinetic_energy": "O 48%, Fe 33%"}, {"frequency_cm-1": 269, "symmetry": "Ag", "relative_intensity": null, "raman_active": true, "kinetic_energy": "F 48%, O 41%"}, {"frequency_cm-1": 283, "symmetry": "Au", "relative_intensity": 27, "raman_active": false, "kinetic_energy": "O 44%, V 26%, F 16%"}, {"frequency_cm-1": 298, "symmetry": "Ag", "relative_intensity": null, "raman_active": true, "kinetic_energy": "O 51%, F 30%, P 18%"}, {"frequency_cm-1": 307, "symmetry": "Ag", "relative_intensity": null, "raman_active": true, "kinetic_energy": "O 54%, F 40%"}, {"frequency_cm-1": 335, "symmetry": "Au", "relative_intensity": 21, "raman_active": false, "kinetic_energy": "O 42%, Fe 25%, F 23%"}, {"frequency_cm-1": 347, "symmetry": "Au", "relative_intensity": 17, "raman_active": false, "kinetic_energy": "O 56%, F 20%"}, {"frequency_cm-1": 379, "symmetry": "Ag", "relative_intensity": null, "raman_active": true, "kinetic_energy": "O 79%"}, {"frequency_cm-1": 388, "symmetry": "Au", "relative_intensity": 12, "raman_active": false, "kinetic_energy": "O 74%"}, {"frequency_cm-1": 413, "symmetry": "Ag", "relative_intensity": null, "raman_active": true, "kinetic_energy": "O 88%", "motion": "bends PO₄ groups"}, {"frequency_cm-1": 437, "symmetry": "Au", "relative_intensity": 12, "raman_active": false, "kinetic_energy": "O 41%, V 36%"}, {"frequency_cm-1": 439, "symmetry": "Ag", "relative_intensity": null, "raman_active": true, "kinetic_energy": "O 91%", "motion": "bends PO₄ groups"}, {"frequency_cm-1": 447, "symmetry": "Au", "relative_intensity": 16, "raman_active": false, "kinetic_energy": "O 85%", "motion": "bends PO₄ groups"}, {"frequency_cm-1": 497, "symmetry": "Ag", "relative_intensity": null, "raman_active": true, "kinetic_energy": "F 74%, O 17%", "motion": "stretches V–F"}, {"frequency_cm-1": 510, "symmetry": "Au", "relative_intensity": 17, "raman_active": false, "kinetic_energy": "F 48%, V 40%", "motion": "stretches V–F"}, {"frequency_cm-1": 528, "symmetry": "Ag", "relative_intensity": null, "raman_active": true, "kinetic_energy": "O 62%, P 31%", "motion": "bends PO₄ groups"}, {"frequency_cm-1": 539, "symmetry": "Au", "relative_intensity": 1, "raman_active": false, "kinetic_energy": "O 50%, P 33%", "motion": "bends PO₄ groups"}, {"frequency_cm-1": 587, "symmetry": "Ag", "relative_intensity": null, "raman_active": true, "kinetic_energy": "O 70%, P 27%", "motion": "bends PO₄ groups"}, {"frequency_cm-1": 604, "symmetry": "Au", "relative_intensity": 3, "raman_active": false, "kinetic_energy": "O 60%, P 22%", "motion": "bends PO₄ groups"}, {"frequency_cm-1": 608, "symmetry": "Ag", "relative_intensity": null, "raman_active": true, "kinetic_energy": "O 59%, P 40%", "motion": "bends PO₄ groups"}, {"frequency_cm-1": 650, "symmetry": "Au", "relative_intensity": 6, "raman_active": false, "kinetic_energy": "O 55%, P 27%, V 18%", "motion": "bends PO₄ groups"}, {"frequency_cm-1": 818, "symmetry": "Au", "relative_intensity": 100, "raman_active": false, "kinetic_energy": "O 62%, P 33%", "motion": "stretches P–O antisymmetrically"}, {"frequency_cm-1": 863, "symmetry": "Ag", "relative_intensity": null, "raman_active": true, "kinetic_energy": "O 74%, P 25%", "motion": "stretches P–O antisymmetrically"}, {"frequency_cm-1": 950, "symmetry": "Au", "relative_intensity": 66, "raman_active": false, "kinetic_energy": "O 75%, P 24%", "motion": "stretches P–O antisymmetrically"}, {"frequency_cm-1": 1038, "symmetry": "Ag", "relative_intensity": null, "raman_active": true, "kinetic_energy": "O 95%", "motion": "stretches P–O"}, {"frequency_cm-1": 1071, "symmetry": "Au", "relative_intensity": 20, "raman_active": false, "kinetic_energy": "O 86%", "motion": "stretches P–O"}, {"frequency_cm-1": 1110, "symmetry": "Ag", "relative_intensity": null, "raman_active": true, "kinetic_energy": "O 60%, P 39%", "motion": "stretches P–O antisymmetrically"}, {"frequency_cm-1": 1123, "symmetry": "Au", "relative_intensity": 59, "raman_active": false, "kinetic_energy": "O 59%, P 41%", "motion": "stretches P–O antisymmetrically"}, {"frequency_cm-1": 1131, "symmetry": "Ag", "relative_intensity": null, "raman_active": true, "kinetic_energy": "O 69%, P 30%", "motion": "stretches P–O antisymmetrically"}]}, "structure": {"cell": {"a": 4.977, "b": 5.143, "c": 7.241, "alpha": 69.37, "beta": 70.36, "gamma": 87.84}, "sites": [["Fe", "1a", 0, 0, 0], ["V", "1h", 0.5, 0.5, 0.5], ["P", "2i", 0.1336, 0.3692, 0.2484], ["O", "2i", 0.1387, 0.1248, 0.1794], ["O", "2i", 0.1633, 0.6486, 0.5766], ["O", "2i", 0.1843, 0.6525, 0.0759], ["O", "2i", 0.3612, 0.3373, 0.3566], ["F", "2i", 0.3587, 0.1873, 0.7445]], "relaxed_in": "r²SCAN+U (U = 2.5 eV on Fe and 1 eV on V)", "starting_structure": "a calculated one from the Alexandria database"}, "ground_state": {"method": "r²SCAN+U", "program": "dft", "energy_above_hull_meV_per_atom": 41, "magnetic_order": "antiferromagnetic"}, "notes_on_the_results": {"notes": ["The Born charges, as means over directions and each element's atoms, are 4.27 for Fe, 6.42 for V, 5.18 for P, −2.29 for O and −1.38 for F. A line's dipole needn't follow from the mean Born charges, since their principal values run from 2.76 to 5.09 for Fe, from 4.54 to 8.70 for V, from 3.60 to 6.61 for P, from −5.47 to −0.82 for O and from −2.92 to −0.56 for F."]}, "run_times": {"this_property": ["r²SCAN+U finite-difference Γ-point phonons with their ground state (28 atoms, 48 k-points, spin-polarised): 20 min on 16 vCPUs (Intel Xeon).", "r²SCAN+U single point with Berry-phase polarisation, 43 runs (28 atoms, 4×4×4 k-mesh, spin-polarised): 12 to 62 s each on 16 vCPUs, summing to 18 min.", "HSE06 single point (28 atoms, 3×3×3 k-mesh, spin-polarised): 2.2 min on 16 vCPUs (Intel Xeon).", "HSE06 DFPT permittivity and Born charges with their ground state (28 atoms, 3×3×3 k-mesh, further k-points of its own for the field's response, spin-polarised): 28 min on 32 vCPUs (Intel Xeon).", "Together these used 26 vCPU-hours."]}}